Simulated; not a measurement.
{"step": "Rh(CH2CHCH)(CO)2* → Rh(CO)2* + CH2CHCH*", "face": "Rh(100)", "about": "Part of a network of reactions for the thermal atomic layer deposition of Rh on itself. The slab was cut from the crystal at rev-vdW-DF2's lattice (a = 3.811 Å), and is 7.6 Å thick, with its lowest 60% of atoms held. In rev-vdW-DF2 its surface energy is 14% above that of the lowest face that was tried, (111). In rev-vdW-DF2's tests of this slab with Cl, CO and an adatom, a finer k-mesh than the energies' moved an energy of adsorption by up to 0.01 eV (0.6%), a wider cell (where the site was the same) by 0.007 eV (0.4%), and more held layers by 0.02 eV (1.1%), where the percentages are of those energies' mean size.", "method": "Plane-wave PAW DFT in our DFT code. rev-vdW-DF2 made the structures and vibrations, from starts that learned potentials proposed, and r²SCAN+rVV10, optB88-vdW and RPBE are single points on those structures. optB88-vdW is close kin to rev-vdW-DF2, so their agreement shows little, and RPBE has no dispersion, so it binds large fragments too weakly. A star marks what is adsorbed. Each fragment is alone in its cell on a clean face, where a film that grows is crowded and rough. Energies are electronic, with no zero-point energy unless they say so. The slab is Rh80, with its lowest 48 atoms held, in a cell of 1.16 nm² by 25 Å, with a dipole correction. Its k-mesh is 2×2 shifted for structures and 3×3 for energies, which are extrapolated from a Gaussian smearing of 0.2 eV. Each energy had a search for lower electronic states. rev-vdW-DF2's also tested for a magnet, and the other methods have spin only where it found one. Wavenumbers are with the slab held still, so by the reduced mass the stretch of a bond to one of its atoms is too low, by up to about half where that atom is much the lighter. Reactants and products are each at their lowest found, and apart, from runs that aren't among those timed here. Atoms count as bonded within 1.22 times the sum of their covalent radii plus 0.1 Å, and hollows of different stacking aren't told apart.", "search": "The learned potential PET-MAD began 32 scans, and refined the lowest, which it also tried at 24 other places. Another learned potential climbed from 32 copies of the lowest tops. DFT tried 4 of the lowest paths, and a lower one may exist. Moves between sites and conformers are taken to be faster than the step. One calculator jumped between all these structures, which is the likely cause of any warning on its trajectory's energy.", "known_errors": ["Against 15 barriers of small molecules on Ru, Rh, Ir and NiAl, derived from measurements (three are those of functionals that match molecular beams, one of them RPBE), the mean absolute error was 0.41 eV (46% of the mean size) in rev-vdW-DF2, 0.50 (55%) in r²SCAN+rVV10, 0.35 (39%) in optB88-vdW and 0.16 (18%) in RPBE. On average rev-vdW-DF2 put the 7 from the gas 0.56 eV (77%) too low, the 5 splittings on the surface 0.29 eV (31%) too low and the 3 recombinations 0.28 eV (22%) too high. In rev-vdW-DF2, 29 differences between them of over 0.2 eV (0.87 on average) were 58% off, and 86% had the right sign. So rev-vdW-DF2 missed our pass mark (0.2 eV and 25%, with differences under 50% off and 85% right in sign). RPBE met it. Trends between faces are barely tested. No measured case had a halogen, a precursor or a large ligand, or was on Mo or a silicide.", "In all 26 whole reactions that were checked against tabulated enthalpies (of metal halides, carbonyls and RuO₄), all four methods put the way from the gaseous precursor to the film too far uphill, by a mean 1.6 to 1.9 eV a molecule (47% to 57% of the mean size). Their spread doesn't show this error, and how it's shared among the steps is unknown.", "A random 162 steps were searched again on PET-MAD alone, about three times as hard and from another seed. In rev-vdW-DF2 its top was over 0.1 eV lower (about 14% of a typical barrier) in 24, and that much higher in 11. Only 10 of the lower ones were converged saddles that lead to the products, and those were at most 0.5 eV lower.", "As a test of the program alone, VASP made r²SCAN+rVV10 single points on the same structures for 1099 steps of smaller fragments without spin. Its barriers differed from our DFT code's by a mean 0.004 eV (0.6% of their mean size), and by at most 0.03."], "outcome": "The top is a saddle that was converged on DFT's forces, with a negative curvature along its mode. DFT relaxations from its two sides gave the structures before and after it. Those could stop at 0.05 eV/Å, so either may be a shelf and no true minimum.", "top_above_the_reactants_eV": {"rev-vdW-DF2": 0.2, "r²SCAN+rVV10": 0.19, "optB88-vdW": 0.2, "RPBE": 0.17, "range": "0.03 eV, 16% of their mean size (0.01 eV without RPBE)"}, "reaction_energy_eV": {"rev-vdW-DF2": -0.27, "r²SCAN+rVV10": -0.33, "optB88-vdW": -0.24, "RPBE": -0.32, "range": "0.09 eV, 31% of their mean size (0.09 eV without RPBE)", "signs": "agree"}, "rates": {"about": "By transition-state theory, at kT/h over the highest in free energy of the top and the two sides, with no tunnelling, diffusion or count of equivalent paths. Where two fragments meet, a constant is per site, and is to be multiplied by both coverages. The adsorbate's atoms vibrate harmonically on a rigid slab, with imaginary modes and those under 50 cm⁻¹ raised to that, which understates the entropy of what is loosely bound.", "°C": [200, 300, 400], "forward": {"rev-vdW-DF2_zero_point_change_to_the_top_eV": -0.02, "rev-vdW-DF2_prefactor_over_the_top_at_300_°C_per_s": "8.4e+12", "log10_rate_constant_per_s": {"rev-vdW-DF2": [11.0, 11.3, 11.6], "r²SCAN+rVV10": [11.0, 11.4, 11.6], "optB88-vdW": [10.9, 11.3, 11.6], "RPBE": [11.2, 11.5, 11.8], "range": [0.3, 0.2, 0.2], "range_without_RPBE": [0.1, 0.1, 0.0]}}, "backward": {"rev-vdW-DF2_zero_point_change_to_the_top_eV": -0.01, "rev-vdW-DF2_prefactor_over_the_top_at_300_°C_per_s": "9.0e+12", "log10_rate_constant_per_s": {"rev-vdW-DF2": [8.0, 8.9, 9.6], "r²SCAN+rVV10": [7.4, 8.4, 9.1], "optB88-vdW": [8.3, 9.1, 9.7], "RPBE": [7.7, 8.7, 9.4], "range": [0.9, 0.7, 0.6], "range_without_RPBE": [0.9, 0.7, 0.6]}}}, "in_rev-vdW-DF2": {"apart": {"Rh(CH2CHCH)(CO)2*": "Rh to 4 Rh; C to 1 Rh (×5)", "Rh(CO)2*": "Rh to 4 Rh; C to 1 Rh (×2)", "CH2CHCH*": "C to 2 Rh (×2); C to 1 Rh; H to 1 Rh"}, "along_the_path": {"before": {"eV_against_the_top_on_the_structures_mesh": -0.19, "parting_Rh1–C2_Å": 2.11, "bonded": "Rh to 4 Rh; C to 1 Rh (×5)"}, "top": {"eV_against_the_top_on_the_structures_mesh": 0.0, "parting_Rh1–C2_Å": 2.65, "bonded": "Rh to 4 Rh; C to 2 Rh; C to 1 Rh (×4)"}, "after": {"eV_against_the_top_on_the_structures_mesh": -0.02, "parting_Rh1–C2_Å": 3.02, "bonded": "Rh to 4 Rh; C to 2 Rh; C to 1 Rh (×4)"}}, "at_the_top": {"bonds_to_the_slab_Å": {"Rh1–Rh(s)": [2.64, 2.69, 2.74, 2.75], "C2–Rh(s)": [2.03, 2.27], "C4–Rh(s)": [2.23], "C6–Rh(s)": [2.09], "C9–Rh(s)": [1.94], "C11–Rh(s)": [1.97]}, "own_bonds_Å": {"C2–C4": 1.43, "C4–C6": 1.46, "Rh1–C9": 2.02, "C9–O10": 1.18, "Rh1–C11": 2.01, "C11–O12": 1.18}, "bader_charge_e": -0.57, "bader_charges_e": {"Rh1": 0.24, "C2": -0.29, "C4": -0.07, "C6": -0.12, "C9": 0.83, "O10": -1.08, "C11": 0.81, "O12": -1.08}, "work_function_eV": {"clean": 5.37, "with_it": 5.29}, "d_band_centre_of_the_bonded_atoms_when_clean_eV": -1.7, "largest_move_of_a_slab_atom_Å": 0.16, "wavenumbers_cm-1": "85i 30 58 70 92 102 148 154 194 199 327 346 354 357 371 378 411 413 451 504 632 751 845 927 953 1019 1156 1195 1342 1378 1787 1807 2851 2963 2981 3007", "structure_Å": "Rh1 0.00 0.00 1.93; C2 2.30 -1.29 1.75; H3 2.22 -2.24 2.31; C4 3.39 -0.45 2.14; H5 4.13 -0.89 2.81; C6 3.42 1.01 2.04; H7 4.23 1.49 2.62; H8 2.45 1.51 2.21; C9 -1.32 -1.53 2.05; O10 -1.65 -2.03 3.06; C11 -1.33 1.50 2.09; O12 -1.70 2.04 3.08; Rh(s) -1.51 -1.39 0.12; Rh(s) -1.53 1.43 0.14; Rh(s) 1.22 -1.36 0.02; Rh(s) 1.20 1.39 -0.03; Rh(s) 3.91 -1.33 0.15; Rh(s) 3.89 1.37 0.04"}}, "run_times": ["a search for a fragment's poses with the learned potential PET-MAD (92 atoms): 1,692 s on 16 vCPUs (Intel Xeon).", "a search for a step's saddles with the learned potential PET-MAD (92 atoms): 1,318 s on 16 vCPUs (Intel Xeon).", "rev-vdW-DF2 search for a saddle and its ends in our DFT code, with the learned potential PET-MAD choosing the steps, 2 runs (92 atoms): 544 to 1,714 s each on 16 vCPUs (AMD EPYC, Intel Xeon).", "rev-vdW-DF2 relaxation of a slab in our DFT code (80 atoms): 67 s on 16 vCPUs (Intel Xeon).", "rev-vdW-DF2 single point on a slab in our DFT code, with a search for lower electronic states, 3 runs (80 to 92 atoms): 36 to 595 s each on 16 vCPUs (AMD EPYC, Intel Xeon).", "r²SCAN+rVV10 single point on a slab in our DFT code, with a search for lower electronic states, 2 runs (80 to 92 atoms): 157 to 219 s each on 16 vCPUs (AMD EPYC).", "optB88-vdW single point on a slab in our DFT code, with a search for lower electronic states, 2 runs (80 to 92 atoms): 69 to 129 s each on 16 vCPUs (AMD EPYC, Intel Xeon).", "RPBE single point on a slab in our DFT code, with a search for lower electronic states, 2 runs (80 to 92 atoms): 69 to 153 s each on 16 vCPUs (AMD EPYC, Intel Xeon).", "searches for saddles and their ends with a learned potential, and not DFT (92 atoms): 28 s on one shared H100.", "rev-vdW-DF2 force constants of an adsorbate by finite differences in our DFT code, 2 runs (92 atoms): 710 to 960 s each on 16 vCPUs (AMD EPYC, Intel Xeon)."]}